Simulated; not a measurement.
{"material": "amorphous Si₅₄B₄₆ oxynitride with 39% N", "family": "silicate glasses and oxynitrides", "design": {"base": "Si", "second": "B", "second_percent": 46, "third": null, "third_percent": 0, "fourth": null, "fourth_percent": 0, "nitrogen": 39}, "nominal_atomic_percent": {"B": 18.54, "N": 23.28, "O": 36.41, "Si": 21.76}, "method": "One cell of this glass, which learned potentials quenched from the melt and DFT then relaxed. One cell's values scatter about the glass's. Springs kept the hot anions from pairing. So fast a quench leaves more disorder than a real glass has, and the composition may really crystallise or unmix. VASP then calculated the cells in r²SCAN+rVV10 at one k-point, without spin. A cell counts as relaxed if no force is over 0.15 eV/Å. A learned potential proposes how the ions follow a strain or a field, and directions in which it slides are pinned. That can leave one cell's modulus a fifth too high. The moduli are Voigt's averages, an upper bound. Neighbours are counted within 1.32 times the cation's usual distance to its three nearest anions, and their means are over the cations. The mean bond length averages each kind of bond's median. The formation energy is from the elements' crystals and molecules, whose runs had their own cutoff and k-meshes, with no correction. The electrons' responses are plain r²SCAN's. The spectrum is of independent electrons on a finer mesh, with the empty bands raised by HSE06's shift. Tauc's line is fitted where α is 30,000 to 200,000 per cm, and no gap is given where it ends well below the cells' lowest transitions. The index is at 633 nm, from ε∞ in a finite field, with that spectrum's dispersion.", "check_against_measurements": {"summary": "Against measurements on dense films and bulk glasses of oxides and oxynitrides, this method's mean error, and its root-mean-square error in a change, were: density 1% low and 5% (45 cases); Young's modulus 18% low and 21% (29 cases); index 1% high and 3% (34 cases); dielectric constant κ 3% low and 37% (76 cases); Tauc gap 13% low and 23% (31 cases, and 1 with no value). Over amorphous materials of all sorts, they were 1% high and 2% for 50 bond lengths, and 1% high and 13% for 53 coordination numbers. No formation energy or thermal conductivity was compared.", "properties": {"density": {"bar": "met", "least_change_taken_as_resolved": "12%"}, "Young's modulus": {"bar": "missed, with an error in a change of 21% (23% among films), against a bar of 11% and 64% for predicting no change", "least_change_taken_as_resolved": "26%"}, "refractive index": {"bar": "missed, with an error in a change of 4.1% among films, against a bar of 3.5% and 19% for predicting no change", "least_change_taken_as_resolved": "7%"}, "dielectric constant κ": {"bar": "missed, with an error in a change of 37% (45% among films), against a bar of 15% and 90% for predicting no change", "least_change_taken_as_resolved": "45%"}, "Tauc gap": {"bar": "missed, with an error in a change of 23%, against a bar of 9% and 39% for predicting no change", "least_change_taken_as_resolved": "26%"}, "mean bond length": {"bar": "missed, with an error in a change of 2.7% among films, against a bar of 2% and 22% for predicting no change", "least_change_taken_as_resolved": "4%"}, "mean coordination number": {"bar": "missed, with an error in a change of 13% (15% among films), against a bar of 10% and 69% for predicting no change", "least_change_taken_as_resolved": "17%"}}}, "caution": "Some of these results are doubtful; see the notes after them.", "atoms_in_the_cell": {"B": 19, "N": 23, "O": 36, "Si": 21}, "density_g_per_cm3": 2.166, "youngs_modulus_gpa": 77.221, "mean_coordination": 3.475, "mean_bond_length_angstrom": 1.569, "formation_energy_ev_per_atom": -1.954, "static_dielectric_constant": 4.537, "refractive_index": 1.621, "tauc_gap_ev": 4.834, "bulk_modulus_gpa": 43.857, "shear_modulus_gpa": 32.001, "electronic_dielectric_constant": 2.578, "hse06_gap_between_levels_at_gamma_ev": 4.604, "failures": [], "structure_from_the_learned_potential": {"cubic_cell_side_angstrom": 10.907, "positions_angstrom": {"B": [[4.216, 8.858, 9.054], [0.621, 6.29, 1.41], [7.255, 0.471, 6.736], [5.96, 9.943, 2.116], [1.698, 3.509, 5.334], [9.409, 10.22, 9.139], [0.453, 1.599, 4.002], [7.794, 3.761, 10.763], [6.696, 7.108, 6.258], [1.091, 3.539, 7.797], [0.468, 10.217, 7.476], [3.243, 7.517, 2.367], [6.668, 5.842, 10.709], [6.192, 8.089, 0.641], [10.181, 8.399, 1.509], [0.182, 7.568, 3.618], [1.019, 1.451, 6.41], [10.701, 1.431, 8.445], [1.067, 7.336, 5.214]], "N": [[0.543, 4.298, 8.946], [6.638, 8.386, 5.895], [9.687, 2.218, 9.03], [1.777, 4.116, 6.683], [1.046, 2.23, 5.157], [3.572, 8.851, 10.242], [1.105, 0.003, 6.376], [8.399, 10.707, 6.157], [6.779, 10.858, 1.378], [0.65, 6.51, 0.013], [10.562, 10.903, 8.468], [2.382, 4.439, 4.472], [4.787, 8.848, 7.904], [8.289, 0.029, 9.719], [5.349, 10.648, 3.238], [7.935, 1.217, 3.667], [7.244, 1.634, 7.633], [0.81, 2.115, 7.668], [0.776, 8.594, 4.533], [6.776, 5.829, 6.61], [10.612, 0.343, 4.154], [10.895, 7.422, 2.208], [5.38, 3.103, 5.895]], "O": [[2.829, 7.275, 1.106], [3.502, 1.677, 2.375], [7.095, 6.143, 9.416], [0.222, 6.485, 4.489], [10.55, 6.598, 8.354], [6.026, 4.115, 8.107], [5.894, 2.466, 2.291], [6.721, 8.832, 10.544], [6.026, 6.742, 0.554], [1.238, 5.258, 2.088], [3.428, 8.769, 2.853], [0.934, 1.85, 2.721], [5.8, 8.615, 1.837], [2.032, 6.9, 6.028], [0.502, 8.857, 7.423], [8.751, 9.314, 4.185], [3.731, 4.179, 1.988], [4.405, 2.452, 0.051], [9.462, 9.243, 1.015], [6.84, 4.601, 0.344], [2.086, 10.723, 1.211], [9.088, 4.235, 10.631], [9.125, 7.938, 6.546], [2.957, 0.542, 9.82], [7.368, 2.589, 10.2], [2.388, 10.799, 3.847], [4.179, 5.633, 6.352], [1.217, 9.08, 10.436], [3.325, 6.462, 3.232], [5.968, 10.907, 6.475], [4.083, 9.445, 5.373], [8.757, 4.528, 8.087], [2.252, 6.718, 9.137], [9.298, 8.864, 9.003], [5.629, 0.268, 9.927], [4.537, 1.991, 8.339]], "Si": [[0.798, 5.959, 9.343], [6.6, 1.047, 2.75], [9.817, 3.874, 9.202], [2.462, 10.13, 10.633], [7.309, 5.179, 8.155], [5.282, 9.428, 6.473], [2.632, 5.387, 5.919], [5.433, 4.637, 6.434], [4.405, 1.315, 9.8], [8.119, 1.603, 9.12], [4.444, 2.768, 1.647], [2.169, 0.856, 2.405], [0.943, 10.246, 4.78], [2.642, 5.004, 2.881], [6.927, 10.448, 10.654], [10.089, 8.036, 7.874], [8.271, 9.06, 5.715], [3.972, 9.905, 3.837], [5.761, 2.466, 7.39], [8.889, 0.118, 4.373], [2.129, 7.645, 10.553]]}}, "structure_relaxed_by_dft": {"cubic_cell_side_angstrom": 10.909, "positions_angstrom": {"B": [[4.249, 8.819, 9.057], [0.632, 6.316, 1.427], [7.249, 0.44, 6.756], [5.931, 9.943, 2.115], [1.721, 3.492, 5.332], [9.424, 10.234, 9.16], [0.443, 1.595, 4.009], [7.787, 3.798, 10.708], [6.656, 7.093, 6.195], [1.104, 3.545, 7.797], [0.469, 10.216, 7.49], [3.261, 7.532, 2.383], [6.629, 5.87, 10.645], [6.147, 8.105, 0.609], [10.169, 8.4, 1.51], [0.172, 7.588, 3.635], [1.039, 1.452, 6.423], [10.713, 1.434, 8.451], [1.058, 7.347, 5.24]], "N": [[0.556, 4.311, 8.938], [6.601, 8.376, 5.838], [9.695, 2.234, 9.017], [1.823, 4.101, 6.691], [1.049, 2.224, 5.162], [3.602, 8.858, 10.245], [1.136, 0.0, 6.404], [8.373, 10.657, 6.169], [6.783, 10.857, 1.408], [0.673, 6.525, 0.025], [10.574, 10.909, 8.485], [2.384, 4.438, 4.464], [4.835, 8.735, 7.91], [8.303, 0.047, 9.738], [5.329, 10.651, 3.24], [7.916, 1.17, 3.725], [7.247, 1.62, 7.625], [0.822, 2.12, 7.673], [0.79, 8.604, 4.544], [6.784, 5.812, 6.539], [10.613, 0.333, 4.178], [10.902, 7.442, 2.22], [5.364, 3.071, 5.882]], "O": [[2.849, 7.298, 1.117], [3.487, 1.722, 2.423], [7.066, 6.167, 9.354], [0.198, 6.502, 4.509], [10.545, 6.604, 8.393], [6.039, 4.12, 8.072], [5.902, 2.456, 2.307], [6.72, 8.857, 10.547], [5.974, 6.761, 0.495], [1.253, 5.278, 2.097], [3.409, 8.778, 2.895], [0.911, 1.826, 2.717], [5.743, 8.622, 1.811], [2.027, 6.892, 6.044], [0.462, 8.851, 7.409], [8.788, 9.272, 4.203], [3.759, 4.202, 1.982], [4.399, 2.445, 0.074], [9.437, 9.235, 1.013], [6.828, 4.636, 0.283], [2.157, 10.741, 1.213], [9.083, 4.272, 10.584], [9.077, 7.897, 6.585], [2.973, 0.539, 9.801], [7.365, 2.61, 10.173], [2.394, 10.817, 3.861], [4.197, 5.627, 6.306], [1.241, 9.098, 10.443], [3.353, 6.463, 3.238], [5.952, 10.877, 6.534], [4.048, 9.474, 5.407], [8.76, 4.54, 8.042], [2.27, 6.724, 9.145], [9.296, 8.876, 9.023], [5.647, 0.285, 9.953], [4.547, 2.008, 8.352]], "Si": [[0.811, 5.968, 9.361], [6.594, 1.031, 2.781], [9.822, 3.895, 9.162], [2.496, 10.136, 10.632], [7.314, 5.207, 8.092], [5.265, 9.402, 6.492], [2.635, 5.383, 5.912], [5.44, 4.615, 6.396], [4.417, 1.323, 9.808], [8.127, 1.611, 9.109], [4.452, 2.773, 1.666], [2.176, 0.865, 2.418], [0.951, 10.251, 4.812], [2.659, 5.011, 2.881], [6.949, 10.468, 10.678], [10.064, 8.029, 7.895], [8.247, 9.016, 5.72], [3.955, 9.92, 3.864], [5.764, 2.457, 7.381], [8.899, 0.077, 4.407], [2.151, 7.654, 10.561]]}}, "notes_on_the_results": {"known_limit": "Over the 6 cells of amorphous Si₅₄B₄₆ oxynitride with 39% N, 8 of the 111 B atoms have only two neighbours. The learned potential's fast quench often leaves such atoms, so boron's coordination here, and the properties that depend on it, needn't be a real glass's."}, "run_times": ["melt and quench on the learned potential PET-MAD-S 1.6 (with VASP's single points, to correct its pressure), 5 runs (99 to 102 atoms): 2,844 to 7,514 s each on 4 vCPUs (AMD EPYC, Intel Xeon).", "r²SCAN+rVV10 relaxation in VASP, 6 runs (97 to 102 atoms): 177 to 401 s each on 16 vCPUs (AMD EPYC, Intel Xeon).", "r²SCAN response to a field in VASP, 4 runs (97 to 102 atoms): 902 to 1,604 s each on 16 vCPUs (AMD EPYC).", "r²SCAN response to a field in VASP (again, by damped steps, as the Born charges had missed their sum rule), 2 runs (99 to 102 atoms): 2,231 to 2,443 s each on 16 vCPUs (AMD EPYC).", "r²SCAN+rVV10 force constants in VASP, 4 runs (97 to 102 atoms): 377 to 909 s each on 16 vCPUs (AMD EPYC, Intel Xeon).", "r²SCAN+rVV10 elastic constants in VASP, 6 runs (97 to 102 atoms): 676 to 924 s each on 16 vCPUs (AMD EPYC, Intel Xeon).", "HSE06 levels in VASP, 4 runs (97 to 102 atoms): 93 to 109 s each on 16 vCPUs (AMD EPYC, Intel Xeon).", "r²SCAN optical spectrum in VASP, 4 runs (97 to 102 atoms): 452 to 1,156 s each on 16 vCPUs (AMD EPYC).", "melt and quench on the learned potential PET-MAD-S 1.6 (97 atoms): 3,846 s on 4 vCPUs (Intel Xeon)."]}